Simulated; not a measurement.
{"step": "Ru(EtCp)2* + O* → Ru(cyclo[C(CH2CH3)CCHCHCH])(EtCp)* + OH*", "covered_by": "O*, 10 in the cell, or 5.9 a nm²", "abbreviations": {"EtCp": "ethylcyclopentadienyl, C7H9"}, "face": "Ru(10-15)", "about": "Part of a network of reactions for the thermal atomic layer deposition of Ru on itself. The slab was cut from the crystal at rev-vdW-DF2's lattice (a = 2.711, c = 4.276 Å), and is 7.2 Å thick, with its lowest 50% of atoms held. It has narrow (0001) terraces, between steps of both close-packed sorts. In rev-vdW-DF2's tests of this slab with Cl, CO and an adatom, a finer k-mesh than the energies' moved an energy of adsorption by up to 0.01 eV (0.6%), a wider cell (where the site was the same) by 0.01 eV (0.6%), and more held layers by 0.13 eV (7.0%), where the percentages are of those energies' mean size.", "method": "Plane-wave PAW DFT in our DFT code. rev-vdW-DF2 made the structures and vibrations, from starts that learned potentials proposed, and r²SCAN+rVV10, optB88-vdW and RPBE are single points on those structures. optB88-vdW is close kin to rev-vdW-DF2, so their agreement shows little. RPBE has no dispersion, so it binds large fragments too weakly, to the slab and to each other. A star marks what is adsorbed. Energies are electronic, with no zero-point energy unless they say so. PET-MAD ran with D3 dispersion. The slab is Ru100, with its lowest 50 atoms held, in a cell of 1.69 nm² by 25 Å, with a dipole correction. Its k-mesh is 2×2 shifted for structures and 2×2 shifted for energies, which are extrapolated from a Gaussian smearing of 0.2 eV. Each energy had a search for lower electronic states. rev-vdW-DF2's also tested for a magnet, and the other methods have spin only where it found one. In a bond or a structure the slab's atoms are marked (s) and the layer's (l), and z is from the slab's highest atom under the layer alone. Atoms count as bonded within 1.22 times the sum of their covalent radii plus 0.1 Å, and hollows of different stacking aren't told apart. Wavenumbers are with the slab held still, so by the reduced mass the stretch of a bond to one of its atoms is too low, by up to about half where that atom is much the lighter. The layer is held still too, so the stretch of a heavy atom's bond to one of its light atoms can be several times too low. The layer's copies are spectators, and whatever the equation names is added to them. Every structure has that same count, which stay whole on the slab but are arranged anew, and its energy is taken against the layer alone, as its own search arranged it, which needn't be the lowest way. What is added can squeeze the spectators into the rest of a small cell, which can cost more than on a wide face at this coverage. Only a metal atom that is added, bare or in a complex, may bond to spectators, and not if one of its ligands is their like. Any other bond to one counts as another species, and so as another step. Whether such a layer would form, or last at a process's temperature, isn't tested here. Each reactant and product is at its lowest found, in a cell of its own with the whole layer. But Ru(EtCp)2* was sought by landing the free molecule, so a lower form may lie behind a barrier. A path may pass through such a form, and the values still count from the given one.", "the_layer_alone_in_rev-vdW-DF2": {"copies_by_their_bonds": {"O to 3 Ru": 8, "O to 2 Ru": 2}}, "search": "The learned potential PET-MAD began 18 scans and 40 guesses with the bonds half made, tried tops in 112 further arrangements of the spectators, and refined the lowest. DFT tried 3 of its lowest paths, and a lower one may exist. Moves between sites, of the spectators too, are taken to be faster than the step.", "known_errors": ["Against 15 barriers of small molecules on Ru, Rh, Ir and NiAl, derived from measurements (three are those of functionals that match molecular beams, one of them RPBE), the mean absolute error was 0.41 eV (46% of the mean size) in rev-vdW-DF2, 0.50 (55%) in r²SCAN+rVV10, 0.35 (39%) in optB88-vdW and 0.16 (18%) in RPBE. On average rev-vdW-DF2 put the 7 from the gas 0.56 eV (77%) too low, the 5 splittings on the surface 0.29 eV (31%) too low and the 3 recombinations 0.28 eV (22%) too high. In rev-vdW-DF2, 29 differences between them of over 0.2 eV (0.87 on average) were 58% off, and 86% had the right sign. So rev-vdW-DF2 missed our pass mark (0.2 eV and 25%, with differences under 50% off and 85% right in sign). RPBE met it. Trends between faces are barely tested. No measured case had a halogen, a precursor or a large ligand, or was on Mo or a silicide.", "In all 26 whole reactions that were checked against tabulated enthalpies (of metal halides, carbonyls and RuO₄), all four methods put the way from the gaseous precursor to the film too far uphill, by a mean 1.6 to 1.9 eV a molecule (47% to 57% of the mean size). Their spread doesn't show this error, and how it's shared among the steps is unknown.", "That check is of clean faces. Among spectators only two values were checked, water's binding among O on Ru and CO's barrier to burning among O on Rh (with 0.44 of a layer, against the measured 0.5), and the mean absolute error was 0.18 eV (20% of the mean size) in rev-vdW-DF2, 0.33 (37%) in r²SCAN+rVV10, 0.18 (21%) in optB88-vdW and 0.27 (30%) in RPBE. These are too few for a pass.", "A lower arrangement may exist. A fragment that is no step's reactant has seldom had such a start.", "Of 161 random states and tops on covered faces, a search twice as long from another seed found one lower by over 0.1 eV for 29 (18%), by 1.12 eV at most, and only a higher one for 25. It found one for 1 of the 2 that had none.", "In 14 random cases with no spin in the narrower cells, VASP's r²SCAN+rVV10 gave the saddles' heights over their two ends within 0.008 eV of this program's on average (1.0% of their mean size), and 0.04 eV at worst."], "outcome": "The top is a saddle that was converged on DFT's forces, with a negative curvature along its mode. DFT relaxations from its two sides gave the structures before and after it. Those could stop at 0.05 eV/Å, so either may be a shelf and no true minimum.", "top_above_the_reactants_eV": {"covered": {"rev-vdW-DF2": 1.48, "r²SCAN+rVV10": 1.48, "optB88-vdW": 1.65, "RPBE": 2.19, "range": "0.71 eV, 42% of their mean size (0.17 eV without RPBE)"}, "clean": {"rev-vdW-DF2": 1.27, "r²SCAN+rVV10": 1.43, "optB88-vdW": 1.29, "RPBE": 1.22}}, "rise_of_the_top_from_the_clean_face_eV": {"rev-vdW-DF2": 1.97, "r²SCAN+rVV10": 2.17, "optB88-vdW": 1.72, "RPBE": 2.37, "range": "0.65 eV, 32% of their mean size (0.45 eV without RPBE)", "signs": "agree"}, "rates": {"about": "By transition-state theory, at kT/h over the highest in free energy of the top and the two sides, with no tunnelling, diffusion or count of equivalent paths. Where two fragments meet, a constant is per site, and is to be multiplied by both coverages. The adsorbate's atoms vibrate harmonically on a rigid slab, with imaginary modes and those under 50 cm⁻¹ raised to that, which understates the entropy of what is loosely bound. They leave out the layer's own vibrations and the entropy of its arrangements. The products apart have no energy here, so no rise to them is counted.", "°C": [200, 300, 400], "forward": {"rev-vdW-DF2_zero_point_change_to_the_top_eV": -0.11, "rev-vdW-DF2_prefactor_over_the_top_at_300_°C_per_s": "1.8e+12", "log10_rate_constant_per_s": {"rev-vdW-DF2": [-2.4, 0.2, 2.1], "r²SCAN+rVV10": [-2.4, 0.2, 2.0], "optB88-vdW": [-4.2, -1.3, 0.8], "RPBE": [-10.0, -6.1, -3.3], "range": [7.6, 6.3, 5.4], "range_without_RPBE": [1.8, 1.5, 1.3]}}}, "in_rev-vdW-DF2": {"apart": {"Ru(EtCp)2*": "Ru to 3 Ru; C to 1 Ru (×5)", "O*": "O to 3 Ru"}, "along_the_path": {"before": {"eV_against_the_top_on_the_structures_mesh": -1.19, "parting_C10–H11_Å": 1.15, "forming_H11–O34_Å": 2.93, "bonded": "Ru to 5 Ru; C to 1 Ru (×3); C to 2 Ru; H to 1 Ru; O to 3 Ru"}, "top": {"eV_against_the_top_on_the_structures_mesh": 0.0, "parting_C10–H11_Å": 1.4, "forming_H11–O34_Å": 1.35, "bonded": "Ru to 5 Ru; C to 1 Ru (×3); C to 2 Ru; H to 1 Ru; O to 2 Ru"}, "after": {"eV_against_the_top_on_the_structures_mesh": -0.85, "parting_C10–H11_Å": 2.5, "forming_H11–O34_Å": 0.98, "bonded": "Ru to 5 Ru; C to 1 Ru (×3); C to 3 Ru; O to 2 Ru"}}, "at_the_top": {"bonds_to_the_slab_Å": {"Ru1–Ru(s)": [2.65, 2.69, 2.84, 2.85, 2.87], "C9–Ru(s)": [2.16], "C10–Ru(s)": [2.21, 2.25], "H11–Ru(s)": [2.0], "C12–Ru(s)": [2.19], "C14–Ru(s)": [2.21], "O34–Ru(s)": [2.04, 2.08]}, "own_bonds_Å": {"C2–C6": 1.54, "C6–C9": 1.54, "C9–C10": 1.5, "C10–H11": 1.4, "C10–C12": 1.49, "C12–C14": 1.44, "Ru1–C16": 2.33, "C9–C16": 1.52, "C14–C16": 1.5, "C18–C22": 1.53, "Ru1–C25": 2.48, "C22–C25": 1.5, "Ru1–C26": 2.34, "C25–C26": 1.41, "Ru1–C28": 2.21, "C26–C28": 1.44, "Ru1–C30": 2.24, "C28–C30": 1.42, "Ru1–C32": 2.35, "C25–C32": 1.44, "C30–C32": 1.43}, "bader_charge_e": -0.7, "bader_charges_e": {"Ru1": 0.37, "C2": 0.02, "C6": 0.05, "C9": -0.11, "C10": -0.39, "C12": -0.12, "C14": -0.11, "C16": -0.12, "C18": 0.03, "C22": 0.06, "C25": -0.04, "C26": -0.09, "C28": -0.09, "C30": -0.07, "C32": -0.1, "O34": -0.9}, "work_function_eV": {"the_layer_alone": 5.87, "with_it": 4.74}, "wavenumbers_cm-1": "1560i 58 80 88 101 110 127 138 152 157 167 174 182 188 212 226 234 247 268 295 304 315 328 352 383 411 421 434 488 549 551 560 599 624 719 741 751 771 800 806 809 827 837 874 877 895 905 912 937 974 981 997 1003 1028 1031 1040 1044 1052 1055 1063 1092 1128 1182 1188 1214 1232 1245 1248 1274 1283 1295 1300 1330 1350 1353 1363 1372 1379 1391 1412 1439 1444 1450 1452 1479 2898 2937 2945 2951 2954 2981 3004 3005 3009 3019 3028 3048 3106 3116 3138 3149 3166", "to_the_nearest_spectators_Å": ["H8–O(l) 2.32", "H23–O(l) 2.35", "C14–O(l) 2.79"], "structure_Å": "Ru1 0.00 0.00 0.92; C2 0.32 -4.37 3.45; H3 0.78 -3.49 3.91; H4 -0.30 -4.86 4.22; H5 1.12 -5.08 3.19; C6 -0.57 -4.04 2.24; H7 -1.42 -3.42 2.53; H8 -1.00 -5.00 1.92; C9 0.18 -3.39 1.06; C10 1.29 -4.24 0.53; H11 1.64 -5.59 0.64; C12 2.54 -3.72 1.14; H13 3.27 -4.39 1.62; C14 2.29 -2.38 1.61; H15 2.89 -1.92 2.40; C16 0.83 -2.09 1.53; H17 0.50 -1.94 2.56; C18 2.87 1.38 3.83; H19 2.63 0.72 4.68; H20 3.69 2.04 4.15; H21 3.26 0.76 3.00; C22 1.67 2.20 3.39; H23 1.96 2.95 2.64; H24 1.29 2.79 4.25; C25 0.50 1.41 2.90; C26 0.19 0.08 3.25; H27 0.87 -0.56 3.82; C28 -1.13 -0.26 2.81; H29 -1.68 -1.18 2.99; C30 -1.65 0.89 2.15; H31 -2.67 1.00 1.78; C32 -0.63 1.89 2.16; H33 -0.76 2.91 1.80; O34 2.52 -6.57 0.37; Ru(s) -0.83 1.30 -1.48; Ru(s) 0.40 -1.06 -1.52; Ru(s) -2.17 -0.98 -0.62; Ru(s) 1.17 2.37 -0.18; Ru(s) 2.41 0.06 -0.17; Ru(s) -0.86 -3.32 -0.83; Ru(s) 1.69 -3.45 -1.54; Ru(s) 0.38 -5.65 -0.90; Ru(s) 3.65 -2.32 -0.12; Ru(s) 3.01 -5.87 -1.53; Ru(s) 1.66 -8.02 -0.79; O(l) -1.81 -7.06 1.21; O(l) 1.49 4.15 0.67; O(l) 4.14 -0.52 0.66"}}, "notes": ["Some of the clean face's values are from a cell of another width."], "doubts": ["Some of these results are doubtful; see the notes after them."], "notes_on_the_results": {"doubts": ["Ru(EtCp)2* has a ring that lies on the surface, and holds its Ru by only one carbon, so it's well on the way to splitting.", "In rev-vdW-DF2 1 of 5 starts of Ru(EtCp)2* didn't stay as they were. The lowest of those became Ru(EtCp)* + (EtCp)*, 1.00 eV below the given state, which may be short-lived.", "Ru(EtCp)2* on the clean face has a ring that lies on the slab, and holds its Ru by only one carbon, so it's well on the way to splitting."]}, "run_times": ["a search for a fragment's layers with the learned potential PET-MAD (140 atoms): 4,876 s on 16 vCPUs (AMD EPYC).", "anneals by molecular dynamics, and relaxations with a learned potential, and not DFT (110 atoms): 48 s on one shared H100.", "relaxations with a learned potential, and not DFT (110 atoms): 1 s on one shared H100.", "rev-vdW-DF2 relaxation of a slab in our DFT code, 5 runs (110 atoms): 116 to 335 s each on 16 vCPUs (AMD EPYC, Intel Xeon).", "rev-vdW-DF2 single point on a slab in our DFT code, with a search for lower electronic states, 4 runs (110 to 144 atoms): 81 to 1,683 s each on 16 vCPUs (AMD EPYC, Intel Xeon).", "a search for a fragment's poses with the learned potential PET-MAD (133 atoms): 1,521 s on 16 vCPUs (AMD EPYC).", "a search for a step's saddles with the learned potential PET-MAD, 2 runs (134 to 144 atoms): 1,533 to 2,993 s each on 16 vCPUs (AMD EPYC).", "a search for a fragment's poses among spectators with the learned potential PET-MAD (143 atoms): 1,187 s on 16 vCPUs (AMD EPYC).", "rev-vdW-DF2 search for a saddle and its ends in our DFT code, with the learned potential PET-MAD choosing the steps (144 atoms): 2,122 s on 16 vCPUs (AMD EPYC).", "r²SCAN+rVV10 single point on a slab in our DFT code, with a search for lower electronic states, 2 runs (110 to 144 atoms): 324 to 335 s each on 16 vCPUs (AMD EPYC).", "optB88-vdW single point on a slab in our DFT code, with a search for lower electronic states, 2 runs (110 to 144 atoms): 96 to 170 s each on 16 vCPUs (AMD EPYC, Intel Xeon).", "RPBE single point on a slab in our DFT code, with a search for lower electronic states, 2 runs (110 to 144 atoms): 61 to 123 s each on 16 vCPUs (AMD EPYC, Intel Xeon).", "rev-vdW-DF2 force constants of an adsorbate by finite differences in our DFT code, 6 runs (144 atoms): 1,428 to 6,354 s each on 16 vCPUs (AMD EPYC, Intel Xeon)."]}